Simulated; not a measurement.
{"formula": "BiGaAl2O6", "space_group": "C2/c", "property": "elastic stiffness", "method": {"name": "r²SCAN, from the stresses under small strains with the atoms relaxed, at 0 K", "program": "dft", "known_error": "In our tests of r²SCAN on semiconductors and insulators without moments, the bulk modulus was typically 6% from the measured one (167 crystals), and the shear modulus 4%, mostly too high (57)."}, "notes": ["The values leave out spin–orbit coupling.", "The remaining notes are on the crystal's structure and ground state.", "With spin–orbit coupling a gap in r²SCAN is usually too narrow, so it needn't be nearer the real one than the gap without."], "caution": "Some of these results are doubtful; see the notes after them.", "structure": {"cell": {"a": 8.661, "b": 10.683, "c": 6.055, "beta": 116.12}, "sites": [["Bi", "4e", 0, 0.1044, 0.25], ["Ga", "4e", 0, 0.7965, 0.25], ["Al", "8f", 0.1288, 0.4261, 0.1688], ["O", "8f", 0.1003, 0.2671, 0.059], ["O", "8f", 0.1199, 0.4514, 0.4595], ["O", "8f", 0.1317, 0.0782, 0.6875]], "relaxed_in": "r²SCAN", "starting_structure": "a calculated one from the Alexandria database"}, "values": {"bulk_modulus_GPa": null, "shear_modulus_GPa": null, "young_modulus_GPa": null, "poisson_ratio": null, "elastically_stable": null, "elastic_constants_GPa": null, "density_g_per_cm3": 5.66}, "ground_state": {"method": "r²SCAN", "program": "dft", "energy_above_hull_meV_per_atom": 112, "magnetic_order": "none"}, "notes_on_the_results": {"notes": ["A strain of about 1% moves atoms by up to 0.34 Å, and that cell ends about 4 meV per atom below the relaxed crystal. So the crystal is unstable, or only a small barrier keeps it from a lower structure, and there are no reliable elastic constants. Atoms of the site Bi move furthest, one of them roughly along [101], under the strain ε₅ = +1.5%, ε₆ = −1.5% (x along a and y in the plane of a and b).", "A linear fit to the stresses all the same gives, in GPa, C₁₁ = 233, C₁₂ = 89.6, C₁₃ = 72.7, C₂₂ = 172, C₂₃ = 102, C₃₃ = 249, C₄₄ = 6.9, C₅₅ = 56.0, C₆₆ = −32.1, C₁₅ = −66.0, C₂₅ = 0.0, C₃₅ = −5.3, C₄₆ = 65.7 (atoms relaxed under strains of about 1%, x along a and y in the plane of a and b). By those the crystal would be mechanically unstable, but such a fit can't show that it is. These numbers may be far off, and don't count as results.", "That fit includes the lower structure's stress, so its numbers aren't this crystal's.", "The remaining notes are on the crystal's structure and ground state.", "Without spin–orbit coupling, a wide gap in r²SCAN of an oxide of Bi is typically within about 10% of the measured edge of absorption."]}, "run_times": {"this_property": ["r²SCAN relaxation in a fixed cell for the elastic constants, 8 runs (20 atoms, 80 k-points): from 15 s (5 steps) to 37 s (10 steps) on 16 vCPUs (AMD EPYC), summing to 3.6 min."]}}